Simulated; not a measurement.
{"formula": "ScAuSn", "space_group": "F-43m", "property": "surface energy and band edges", "of": {"face": "(1 1 0)", "termination": "ScAuSn, with ScAuSn at 2.29 Å beneath it as cut"}, "method": {"name": "r²SCAN on a slab, with HSE06 for the band edges that are marked so", "program": "dft", "known_error": "In our tests on ten faces, ionisation energies were on average 0.4 eV off in HSE06 and 0.8 in r²SCAN, and up to 1.1 and 1.7 too low (MgO), and seven faces' affinities 0.3 and 0.4 eV off on average, and up to 0.9 and 1.2; the surface energy is untested."}, "notes": ["The band edges given are the crystal's own.", "The surface stress is rough: in our test on one face of a metal, it went from 0.8 to 1.9 N/m with the mesh and the thickness.", "The cut breaks 13.5 Sc–Sn (3.23 Å), 6.8 Au–Sn (2.80 Å) and 6.8 Sc–Au (2.80 Å) bonds per nm², for the two new faces together.", "The slab is bare and stoichiometric. A learned potential (PET-OMat) chose its cut and starting positions, from which r²SCAN relaxed it, with its middle held. A reconstruction may have been missed.", "The remaining notes are on the crystal's structure and ground state.", "In an intermetallic compound, boride, carbide or silicide of a transition metal, the gap in r²SCAN can be too wide as well as too narrow.", "With spin–orbit coupling a gap in r²SCAN is usually too narrow, so it needn't be nearer the real one than the gap without."], "caution": "Some of these results are doubtful; see the notes after them.", "values": {"surface_energy_J_per_m2": 1.44, "ionisation_energy_eV": 4.31, "electron_affinity_eV": 4.08, "ionisation_energy_hse06_eV": 4.31, "electron_affinity_hse06_eV": 4.0, "work_function_eV": 4.15, "gap_at_face_eV": 0.0, "tensile_surface_stress_averaged_over_directions_N_per_m": 1.3, "outer_atoms_move_out_from_slab_middle_A": {"Sc": -0.1, "Au": -0.1, "Sn": 0.24}}, "structure": {"cell": {"a": 6.464}, "sites": [["Sc", "4a", 0, 0, 0], ["Au", "4c", 0.25, 0.25, 0.25], ["Sn", "4b", 0.5, 0.5, 0.5]], "relaxed_in": "r²SCAN", "starting_structure": "a measured one from the Crystallography Open Database", "slab": {"atoms": 30, "thickness_A": 22.9, "surface_cell": {"a": 4.57, "b": 6.46, "gamma": 90.0}}}, "ground_state": {"method": "r²SCAN", "program": "dft", "energy_above_hull_meV_per_atom": 0, "magnetic_order": "none"}, "notes_on_the_results": {"notes": ["The face has states of its own at the Fermi level. Moments or a larger reconstruction could open a gap and lower the energy.", "HSE06 was run on a mesh that is coarse for a slab with no gap, so its band edges are less sure.", "The values leave out spin–orbit coupling, which takes the crystal's gap from 0.23 to 0.09 eV, and can move both band edges."]}, "run_times": {"this_property": ["The learned potential PET-OMat, first guess at the structure, which DFT may not use (3 atoms): 8 s on 4 vCPUs (Intel Xeon).", "The learned potential PET-OMat, screening and relaxations of candidate slabs, 4 runs (at most 128 atoms): from 34 s (1 face) to 2.6 min (8 faces) on 16 vCPUs (AMD EPYC), summing to 4.5 min.", "r²SCAN single point, 10 runs: from 10 s (3 atoms, 490 k-points) to 1.7 min (3 atoms, 3,132 k-points) on 4 vCPUs (AMD EPYC), summing to 6.9 min.", "r²SCAN single point, 13 runs: from 19 s (6 atoms, 1,428 k-points) to 5.1 min (66 atoms, 42 k-points, cell with vacuum) on 16 vCPUs (AMD EPYC), summing to 24 min.", "r²SCAN relaxation in a fixed cell, 8 runs (cell with vacuum): from 30 s (21 atoms, 20 k-points, 5 steps) to 4.8 min (66 atoms, 20 k-points, 5 steps) on 16 vCPUs (AMD EPYC), summing to 12 min.", "r²SCAN single point with band energies (42 atoms, 25 k-points, bands at 16 k-points, cell with vacuum): 64 s on 16 vCPUs (AMD EPYC).", "r²SCAN single point with band energies, 2 runs (3 atoms, bands at 1 k-point): 5 s (6×6×6 k-mesh) and 5 s (7×7×7 k-mesh) on 4 vCPUs (AMD EPYC).", "HSE06 single point with band energies (3 atoms, 6×6×6 k-mesh, bands at 1 k-point): 13 s on 16 vCPUs (AMD EPYC).", "HSE06 single point, 2 runs (cell with vacuum): 10 min (21 atoms, 20 k-points) and 13 min (30 atoms, 9 k-points) on 16 vCPUs (AMD EPYC).", "HSE06 single point (48 atoms, 9 k-points, cell with vacuum): 53 min on 32 vCPUs (AMD EPYC).", "Together these used 46 vCPU-hours.", "These runs were for 5 cuts of its faces together."]}}